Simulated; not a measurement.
{"formula": "SrMn2AsP", "space_group": "I4mm", "property": "electric field gradients and quadrupole couplings", "method": {"name": "r²SCAN", "program": "dft", "known_error": "In our tests on 74 crystals, none a known magnet or with a U, 83 quadrupole couplings lay typically 10% from the measured ones, but small ones can be far off, and in four salts with nearly degenerate d orbitals Fe's Mössbauer splittings were mostly 1.6 to 3 times too large."}, "notes": ["The gradients are for atoms at rest. Vzz is the tensor's principal value of largest size. A coupling is the size of eQVzz/h, for the isotope's tabulated quadrupole moment Q (Stone, IAEA, INDC(NDS)-0833, 2021).", "The gradients are those of the magnetic state, whose order, uneven filling of the orbitals or slight distortion can give a site a gradient or an asymmetry that the structure's symmetry forbids. Where it makes a site's atoms differ, the largest is given. An NQR line leaves out the hyperfine field of that order, which would split it.", "The remaining notes are on the crystal's structure and ground state.", "r²SCAN can choose the wrong magnetic order, or give one to a crystal that really has none."], "caution": "The crystal's structure or ground state is in some doubt; see the notes after the results.", "values": {"sites": {"Sr": {"Vzz_1e21_V_per_m2": -0.93, "asymmetry": 0.0, "isotope": "87Sr", "quadrupole_coupling_size_MHz": 6.88, "highest_NQR_line_MHz": 1.15}, "Mn": {"Vzz_1e21_V_per_m2": 2.74, "asymmetry": 0.58, "isotope": "55Mn", "quadrupole_coupling_size_MHz": 21.8, "highest_NQR_line_MHz": 6.19}, "As": {"Vzz_1e21_V_per_m2": -0.25, "asymmetry": 0.0, "Vzz_axis": "along c", "isotope": "75As", "quadrupole_coupling_size_MHz": 1.89, "highest_NQR_line_MHz": 0.946}, "P": {"Vzz_1e21_V_per_m2": -0.85, "asymmetry": 0.0}}}, "structure": {"cell": {"a": 4.025, "c": 12.824}, "sites": [["Sr", "2a", 0, 0, 0], ["Mn", "4b", 0, 0.5, 0.2427], ["As", "2a", 0, 0, 0.3618], ["P", "2a", 0, 0, 0.6361]], "relaxed_in": "r²SCAN", "starting_structure": "a calculated one from the Open Quantum Materials Database"}, "ground_state": {"method": "r²SCAN", "program": "dft", "energy_above_hull_meV_per_atom": 6, "magnetic_order": "antiferromagnetic"}, "notes_on_the_results": {"notes": ["By Löwdin's projections, As's p orbital along the axis of Vzz holds 1.41 electrons, and the two across it 1.41 each on average. These counts move charge from anions to cations, so they compare only between sites with like neighbours, and to about 0.03 electron. In our tests an imbalance of under 0.2 electron followed the gradient poorly.", "The remaining notes are on the crystal's structure and ground state.", "Without a U, the gap in r²SCAN of a compound with moments on an open d shell can be several times too narrow."]}, "run_times": {"this_property": ["r²SCAN single point with electric field gradients (5 atoms, 400 k-points, spin-polarised): 37 s on 4 vCPUs (AMD EPYC).", "r²SCAN single point (5 atoms, 400 k-points, spin-polarised): 40 s on 4 vCPUs (AMD EPYC).", "Together these used 5.1 vCPU-minutes."]}}